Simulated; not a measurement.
{"formula": "Ba2Si", "space_group": "Fm-3m", "property": "refractive index and optical absorption", "method": {"name": "r²SCAN by independent particles, moved to HSE06's gap, without excitons, local fields, phonons or spin–orbit coupling", "program": "dft", "known_error": "In our tests on 54 crystals with direct gaps over 1.2 eV, it missed the refractive index measured below the gap by 3% on average, while Abbe numbers were about a quarter too high, and absorption near the edge was often only half the measured."}, "caution": "Some of these results are doubtful; see the notes after them.", "structure": {"cell": {"a": 7.991}, "sites": [["Ba", "8c", 0.25, 0.25, 0.25], ["Si", "4a", 0, 0, 0]], "relaxed_in": "r²SCAN", "starting_structure": "a calculated one from the Open Quantum Materials Database"}, "values": {"refractive_index_at_long_wavelengths": 4.04, "electronic_permittivity": 16.3, "refractive_index_at_589_nm": 3.39, "abbe_number": null, "onset_of_direct_absorption_at_1_per_μm_eV": 0.4, "onset_above_band_gap_eV": 0.01, "onset_of_direct_absorption_at_10_per_μm_eV": 0.72, "direct_absorption_at_589_nm_per_μm": 42, "efficiency_of_an_ideal_solar_cell_0.5_μm_thick_by_direct_absorption_percent": 9.3}, "ground_state": {"method": "r²SCAN", "program": "dft", "energy_above_hull_meV_per_atom": 32, "magnetic_order": "none"}, "notes_on_the_results": {"notes": ["Every transition is moved up by 0.20 eV, which makes the least direct gap 0.39 eV, as in HSE06. That is also its band gap.", "The transition across r²SCAN's least direct gap, at X, is weak: its Kane energy 2|p|²/m is 0.13 eV, as a mean over polarisations. That is summed over the 2 transitions within about 0.03 eV of the lowest. The first transition at that point whose mean Kane energy is 1 eV or more lies 1.17 eV higher.", "Up to 7 eV, the mean ε₂, smoothed by 0.1 eV, has peaks of 12 at 0.8 eV, 12 at 2.1 eV, 13 at 3.2 eV and 8.7 at 4.2 eV.", "Light of 589 nm lies above the direct gap, so the index there is the real part of a complex one, which we haven't tested and which can change fast with the wavelength. The index doesn't rise from 656 nm to 486, where it is 3.59 and 2.82, so it has no Abbe number.", "Sunlight (AM1.5G) offers 67.0 mA/cm² above the band gap of 0.39 eV, of which a film 500 nm thick on a mirror, with no reflection at its front, absorbs 66.9. With only the radiative loss of a perfect absorber with that gap, a film's efficiency would be 9.3%. That is as uncertain as the absorption near the edge.", "The shift exceeds the gap that it corrects, so the strength of the absorption near the edge is uncertain.", "Spin–orbit coupling, which is left out, narrows the least direct gap by 0.06 eV, and may move the onsets by as much.", "The onsets share the error of HSE06's gap. In our tests on 27 semiconductors to which it gave under 1 eV, HSE06 missed the measured gap by 0.2 eV on average.", "The remaining notes are on the crystal's structure and ground state.", "The crystal lies 32 meV per atom above another structure of this formula, one from the Materials Project in space group Pnma.", "In r²SCAN, a gap as narrow as this crystal's is often half the real one, or less."]}, "run_times": {"this_property": ["HSE06 single point with band energies, 2 runs (3 atoms, 5×5×5 k-mesh): 8 s (bands at 2 k-points) and 8 s (bands at 3 k-points) on 16 vCPUs (AMD EPYC).", "r²SCAN single point with independent-particle optics (3 atoms, 7×7×7 k-mesh, 44 bands, k·p interpolation between the k-points): 15 s on 4 vCPUs (Intel Xeon).", "r²SCAN single point with independent-particle optics (3 atoms, 7×7×7 k-mesh, 1 k-point for the optics, 16 empty bands): 4 s on 4 vCPUs (AMD EPYC).", "Together these used 5.5 vCPU-minutes."]}}